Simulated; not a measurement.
{"formula": "V5MoRh2", "space_group": "Amm2", "property": "electric field gradients and quadrupole couplings", "method": {"name": "r²SCAN", "program": "dft", "known_error": "In our tests on 74 crystals, none a known magnet or with a U, 83 quadrupole couplings lay typically 10% from the measured ones, but small ones can be far off, and in four salts with nearly degenerate d orbitals Fe's Mössbauer splittings were mostly 1.6 to 3 times too large."}, "notes": ["The gradients are for atoms at rest. Vzz is the tensor's principal value of largest size. A coupling is the size of eQVzz/h, for the isotope's tabulated quadrupole moment Q (Stone, IAEA, INDC(NDS)-0833, 2021). A site's number counts its element's sites in the structure's order.", "The gradients are those of the magnetic state, whose order, uneven filling of the orbitals or slight distortion can give a site a gradient or an asymmetry that the structure's symmetry forbids. Where it makes a site's atoms differ, the largest is given. An NQR line leaves out the hyperfine field of that order, which would split it."], "caution": "Some of these results are doubtful; see the notes after them.", "values": {"sites": {"V1": {"Vzz_1e21_V_per_m2": 1.67, "asymmetry": 0.55, "Vzz_axis": "along b", "isotope": "51V", "quadrupole_coupling_size_MHz": 2.09, "highest_NQR_line_MHz": 0.435}, "V2": {"Vzz_1e21_V_per_m2": 0.47, "asymmetry": 0.07, "Vzz_axis": "along b", "isotope": "51V", "quadrupole_coupling_size_MHz": 0.59, "highest_NQR_line_MHz": 0.126}, "V3": {"Vzz_1e21_V_per_m2": 0.29, "asymmetry": 0.4, "Vzz_axis": "at 57° to its shortest bond (to V)", "isotope": "51V", "quadrupole_coupling_size_MHz": 0.358, "highest_NQR_line_MHz": 0.075}, "Mo": {"Vzz_1e21_V_per_m2": 3.68, "asymmetry": 0.53, "isotope": "95Mo", "quadrupole_coupling_size_MHz": 1.96, "highest_NQR_line_MHz": 0.559}, "Rh1": {"Vzz_1e21_V_per_m2": -2.5, "asymmetry": 0.53}, "Rh2": {"Vzz_1e21_V_per_m2": 1.45, "asymmetry": 0.64}}}, "structure": {"cell": {"a": 4.209, "b": 6.051, "c": 8.535}, "sites": [["V", "2a", 0, 0, 0], ["V", "4d", 0, 0.242, 0.2516], ["V", "4e", 0.5, 0.2393, 0.0044], ["Mo", "2b", 0.5, 0, 0.2569], ["Rh", "2a", 0, 0, 0.5116], ["Rh", "2b", 0.5, 0, 0.7484]], "relaxed_in": "r²SCAN", "starting_structure": "a calculated one from the Open Quantum Materials Database"}, "ground_state": {"method": "r²SCAN", "program": "dft", "energy_above_hull_meV_per_atom": 48, "magnetic_order": "ferrimagnetic", "kind_of_order_is_decided_in_this_method": false}, "notes_on_the_results": {"notes": ["By Löwdin's projections, V1's d orbitals hold 4.06 electrons, and dxy + dx²−y² − (dxz + dyz)/2 − dz² is +0.01, with z along the axis of Vzz; V2's d orbitals hold 3.88 electrons, and dxy + dx²−y² − (dxz + dyz)/2 − dz² is +0.03, with z along the axis of Vzz; V3's d orbitals hold 3.87 electrons, and dxy + dx²−y² − (dxz + dyz)/2 − dz² is +0.08, with z along the axis of Vzz. These counts move charge from anions to cations, so they compare only between sites with like neighbours, and to about 0.03 electron. A positive imbalance makes Vzz more positive, but uneven p orbitals, which aren't counted, often outweigh it.", "At Mo, Rh1 and Rh2, a coarser mesh of k-points may change the gradient by up to a quarter, or by 0.04 × 10²¹ V/m² where it is small.", "The remaining notes are on the crystal's structure and ground state.", "The magnetic order is undecided, since the lowest states are too close to rank with confidence. DFT often gives a metal weak moments that the real one lacks, so this one's may not be real."]}, "run_times": {"this_property": ["r²SCAN single point with electric field gradients, 2 runs (8 atoms, spin-polarised): 97 s (1,728 k-points) and 3.0 min (3,920 k-points) on 16 vCPUs (AMD EPYC).", "r²SCAN single point (8 atoms, 768 k-points, spin-polarised): 52 s on 16 vCPUs (AMD EPYC).", "Together these used 89 vCPU-minutes."]}}